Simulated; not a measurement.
{"formula": "Sc5Au2Sb", "space_group": "I4/mcm", "property": "optical response and colour of a metal", "method": {"name": "r²SCAN", "program": "dft", "known_error": "In our tests on 21 metals, its reflectance near 633 nm missed the measured one by 4 percentage points in the median, but by 19 to 28 in copper, TiN and AuAl₂, and in an earlier test by 38 in VN."}, "notes": ["The spectrum is that of independent particles, without local fields or spin–orbit coupling. The free electrons' damping isn't calculated, but taken as 0.1 eV. The transitions between bands are smeared by 0.1 eV, and their lifetimes, which would smooth peaks and dips, are left out.", "A reflectance is a flat surface's at normal incidence, and the colour is that of its mirror reflection in daylight. They and ε are means over polarisations. The film is free-standing and has that mean ε, and the sunlight is AM1.5G. The sphere is far smaller than the wavelength, and a value for a range is a mean over photon energy. The dip is the lowest clear local minimum from 390 to 750 nm, and its place is only rough.", "r²SCAN puts the filled d bands of Au too high, so any transitions from them begin too low, in a true metal by some tenths of an eV.", "The lowest plasmon is taken as the first energy at which ε₁ rises through zero with an ε₂ under 2, or under 5 if that zero is sharp. The strongest peak of energy loss can lie far higher. Over 8 eV ε₁ often grazes zero, so the plasmon can be many eV wide, and another zero could have counted. Its energy hasn't been tested against measurement."], "structure": {"cell": {"a": 7.605, "c": 12.089}, "sites": [["Sc", "4c", 0, 0, 0], ["Sc", "16l", 0.1557, 0.6557, 0.1425], ["Au", "8h", 0.3623, 0.8623, 0], ["Sb", "4a", 0, 0, 0.25]], "relaxed_in": "r²SCAN", "starting_structure": "a guess, made by putting other elements into a known structure and scaling its cell"}, "values": {"unscreened_plasma_energy_of_free_electrons_eV": 1.96, "least_unscreened_plasma_energy_over_polarisations_eV": 1.65, "polarisation_of_plasmon_and_onset": "along c", "lowest_plasmon_eV": 13.77, "interband_onset_eV": null, "reflectance_percent": {"450 nm": 35, "550 nm": 45, "633 nm": 51, "650 nm": 51}, "permittivity_at_633_nm": {"ε1": -1.4, "ε2": 14}, "dip_in_reflectance": {"wavelength_nm": 460, "reflectance_percent": 35}, "interband_ε2": {"0.5 eV": 45, "0.75 eV": 48, "1 eV": 39, "1.25 eV": 27, "1.5 eV": 19, "2 eV": 14, "3 eV": 11, "5 eV": 6.5}, "plasmonic_quality_−ε1/ε2_at_633_nm": 0.1, "colour_CIELAB": {"L*": 73, "a*": 1, "b*": 11, "C*": 11}, "sunlight_absorbed_by_an_opaque_piece_percent": 47, "daylight_through_a_10_nm_film_percent": 37, "width_of_hyperbolic_range_eV": 0.0, "absorption_of_a_small_sphere_in_water_um2_per_um3": {"400 to 700 nm": 20, "700 to 1350 nm": 6.5}, "mean_interband_ε2_from_800_to_2500_nm": 35}, "ground_state": {"method": "r²SCAN", "program": "dft", "energy_above_hull_meV_per_atom": 30, "magnetic_order": "none"}, "notes_on_the_results": {"notes": ["The free electrons' plasma energy is 1.96 eV (1.7 across c and 2.5 along c). The plasmon is given for light polarised along c, where the crystal conducts best. That polarisation's ε₁ first rises through zero at 2.62 eV, but with an ε₂ of 7.1 that is too damped to count as a plasmon. The lowest zero that is sharp, or has little loss, is the plasmon at 13.77 eV.", "Up to 8 eV, the mean ε₂ of the transitions between bands has local peaks of 12 at 3.2 eV and 9.0 at 5.9 eV. For light polarised along c, the ε₂ of the transitions between bands is already over 1 at 0.3 eV, the lowest energy that is looked at, so no onset is given. A clear window, in which it stays under 1 just above the plasmon, is looked for only where the plasmon lies under 5 eV.", "At 633 nm, by axis, ε is 0.41 + 14i across c and −5.1 + 14i along c. Depending on the polarisation, it reflects 48% across c and 56% along c, a contrast of 9 points by the unrounded values.", "Between 0.5 and 5 eV, a small sphere of it in water absorbs with its most prominent peak at 2.50 eV, where its cross-section for each volume is 25 μm² per μm³ and ε is −1.3 + 7.7i for the polarisation that absorbs most. By 5 eV that cross-section has risen further, to 60. The sphere's plasmon needs ε₁ near −3.5 and a small ε₂.", "From 1.74 eV to 2.61 eV, ε₁ is negative for one polarisation and positive for another, and that is the widest of several such stretches. But to count as hyperbolic it has to be larger in size than ε₂ in both, and no such range is 0.05 eV wide. Within that stretch it comes nearest at 2.50 eV, where ε is 1.7 + 9.3i across c and −1.3 + 7.7i along c."]}, "run_times": {"this_property": ["r²SCAN single point with independent-particle optics (16 atoms, 200 k-points, 100-point k-mesh for the optics, 258 bands, k·p interpolation between the k-points): 4.3 min on 4 vCPUs (Intel Xeon)."]}}